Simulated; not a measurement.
{"material": "amorphous SiO₂/largely crystalline HfO₂ with an oxide layer of 75% Ge and 25% Th", "family": "dipole layers between amorphous silica and largely crystalline hafnia", "design": {"dopant": "Ge", "codopant": "Th", "share": 25}, "added_cations_1e14_per_cm2": {"Ge": 5.44, "Th": 1.81}, "method": "Learned potentials made this structure. NEP89 quenched the two films, and PET-MAD relaxed them, and then, with every mass set to 25 u, melted the middle of the stack at 5000 K, held it at 3200 K for 4.5 ps, cooled it to 1400 K in 9 ps and then to 100 K, and relaxed it. r²SCAN at 500 eV (PAW, Γ point, dipole correction) then relaxed it for up to 12 steps, towards 0.12 eV/Å. Atoms tagged 0 stayed where the potentials put them, and those tagged 2 moved as one body. The undoped stacks' and crystalline oxides' values were calculated beforehand in the DFT code, with the same PAW files. A threshold shift is the vacuum step of a blank, which is the same stack with a layer of HfO₂, less this stack's.", "check_against_measurements": "This method missed its check: for six elements, differences between mean shifts were 0.32 V off, where 0.25 was allowed and predicting no change gives 0.44. That supports a large change's direction, and not its size. The other quantities are unchecked. No measured shift was compared for Ge. No measured shift was compared for Th.", "limits": "There is no silicon channel, gate metal or fixed charge, and the layer was put at the interface by hand. The potentials have no explicit long-range electrostatics. PET-MAD's energies favour large dipoles more than r²SCAN's do, so it probably exaggerates differences between layers. The slab's free faces can set its gap. The melt's height is fixed by an assumed volume for each oxide, which the added thickness mostly repeats.", "note": "This is one small glass. Its step scatters from glass to glass by 0.6 to 1.2 V, depending on the layer, so only the mean of many is a prediction. A state's shares are as the DFT code divides it among the atoms, and another division would give other shares.", "zero_of_the_shifts": "The blank only adds HfO₂ to HfO₂, which should shift nothing, yet its vacuum step lies 0.26 ± 0.05 V from that of the stack with no layer, for an unknown cause. So the zero of these shifts is unsure by about that much, and those from the blank were mostly more negative than the measured ones. This layer's mean shift is negative from the blank and positive from the stack with no layer, so the calculation doesn't show which way it moves a threshold.", "threshold_shift_of_all_cells_V": {"mean": -0.106, "standard_error": 0.07, "cells": 124, "mean_from_the_stack_with_no_layer": 0.166}, "r2SCAN": {"vacuum_step_hafnia_less_silica_eV": -1.504, "slab_gap_eV": 3.895, "highest_filled_state_shares": {"Si": 0.0, "O": 0.94, "Hf": 0.05, "Ge": 0.0, "Th": 0.01}, "lowest_empty_state_shares": {"Si": 0.0, "O": 0.41, "Hf": 0.56, "Ge": 0.01, "Th": 0.02}, "threshold_shift_V": -0.004, "largest_force_left_eV_per_angstrom": 0.074, "dopants": {"Ge": {"effective_coordination_number": 3.95, "oxygen_bond_angstrom": 1.754, "share_of_its_oxygens_on_Si": 0.27, "share_of_its_oxygens_on_Hf": 0.68}, "Th": {"effective_coordination_number": 5.29, "oxygen_bond_angstrom": 2.327, "share_of_its_oxygens_on_Si": 0.08, "share_of_its_oxygens_on_Hf": 0.92}}, "Si_O_Si_bridges": 43, "oxygens_on_one_Si": 10, "O_O_bonds": 0}, "structure_from_the_learned_potentials": {"cell_angstrom": [10.5, 10.5, 30.0], "elements": "Si O O O O O O Si O Si O O Si O Si Si O O O O O O O Si O Si Si Si O Si O O Si O Si O O O Si Si O O O O O O Si Si O O O O O O Si Si O O O O O Si Si O O O O Si O Si O Si O Hf Hf O Hf Hf Hf O O Hf Hf O O Hf Hf O Hf O O O O O O O Hf O Hf Hf O O O Hf O O O O O O Hf O O Hf O O O Hf O O O Hf O O O Hf O Hf O O O O O O O Hf Hf O Hf Hf O O O O O O Ge Ge Ge O O O Ge O O O O O O Ge Ge Th O O Th O O O", "tags": "000101010101000101100110101010011100000101101001111000110010110010111110122221212221221211212122211112212211221111111222222112211121212112212111111111111111111111111111", "positions_angstrom": [[4.192, 7.309, 6.607], [10.113, 2.678, 7.283], [5.676, 0.878, 5.485], [5.414, 3.906, 11.139], [7.445, 2.252, 6.99], [6.67, 5.604, 12.913], [2.158, 2.069, 6.761], [5.633, 9.934, 11.349], [2.629, 6.923, 6.379], [0.019, 0.56, 11.838], [1.363, 6.406, 8.707], [3.778, 4.417, 12.934], [7.486, 5.762, 8.941], [6.693, 7.176, 8.828], [5.198, 10.013, 6.304], [8.106, 0.354, 10.061], [8.448, 8.192, 6.74], [7.602, 5.234, 10.453], [0.664, 5.46, 11.208], [10.499, 6.681, 6.34], [5.989, 3.708, 5.617], [3.062, 2.658, 11.123], [2.134, 7.602, 10.881], [3.377, 1.341, 7.557], [0.794, 7.266, 13.094], [1.363, 6.176, 7.08], [7.43, 9.014, 13.891], [5.959, 2.256, 6.367], [6.484, 9.385, 12.636], [1.162, 3.162, 7.443], [6.44, 9.789, 7.325], [1.416, 4.82, 13.777], [1.799, 6.128, 10.246], [9.023, 0.193, 11.364], [8.837, 1.728, 7.588], [5.156, 6.067, 6.247], [8.263, 9.516, 9.143], [6.666, 4.734, 7.987], [5.213, 7.354, 9.445], [2.976, 5.022, 14.193], [4.788, 8.552, 5.701], [4.402, 0.249, 12.06], [5.247, 6.354, 10.716], [4.737, 2.256, 7.467], [6.573, 0.499, 10.553], [1.644, 3.34, 8.999], [6.424, 5.077, 6.393], [3.563, 10.386, 13.402], [8.428, 8.154, 17.729], [0.808, 9.672, 11.992], [10.316, 1.43, 13.191], [8.926, 6.031, 8.258], [8.643, 1.626, 9.195], [3.774, 10.405, 6.973], [3.804, 4.052, 11.377], [0.452, 5.694, 12.813], [4.245, 7.67, 8.204], [7.83, 5.786, 5.892], [5.167, 8.795, 10.303], [1.404, 4.589, 6.756], [3.37, 6.562, 14.322], [1.666, 8.339, 12.256], [8.938, 6.659, 6.747], [8.978, 0.225, 6.975], [8.309, 10.283, 14.534], [2.813, 1.052, 9.054], [3.082, 5.147, 10.396], [2.049, 2.115, 10.011], [0.774, 1.46, 10.733], [6.268, 5.262, 11.385], [9.447, 5.259, 13.151], [8.029, 9.513, 7.533], [8.428, 6.861, 20.163], [9.451, 1.482, 24.088], [4.203, 9.315, 22.988], [0.705, 7.876, 24.512], [5.952, 1.48, 24.089], [8.719, 4.143, 16.651], [9.451, 6.731, 24.087], [4.491, 9.53, 20.695], [2.453, 8.199, 22.695], [7.701, 9.318, 22.991], [2.453, 6.728, 24.084], [3.804, 1.57, 20.511], [0.699, 5.436, 24.454], [0.702, 4.065, 22.986], [9.511, 5.205, 20.342], [7.697, 5.438, 24.461], [3.765, 2.935, 19.079], [0.752, 1.563, 20.135], [7.703, 2.63, 24.515], [3.418, 4.151, 15.527], [5.953, 2.951, 22.699], [7.21, 0.322, 16.948], [7.704, 7.88, 24.515], [4.202, 7.877, 24.513], [7.701, 4.068, 22.989], [0.497, 9.512, 20.845], [9.786, 8.242, 19.572], [6.172, 0.547, 20.5], [7.714, 1.742, 20.545], [2.452, 2.948, 22.694], [4.2, 2.627, 24.513], [2.226, 0.316, 20.355], [7.697, 0.189, 24.463], [9.44, 0.229, 22.504], [2.441, 8.697, 16.025], [8.074, 5.84, 15.511], [0.705, 2.627, 24.512], [2.448, 0.224, 22.502], [2.206, 5.575, 20.448], [7.759, 4.33, 20.858], [4.029, 4.333, 20.734], [4.32, 8.039, 15.221], [5.97, 3.012, 16.163], [3.47, 6.892, 19.68], [10.366, 0.756, 15.976], [0.703, 9.315, 22.987], [9.451, 8.203, 22.699], [5.948, 0.228, 22.503], [0.699, 0.186, 24.456], [4.202, 4.066, 22.986], [2.449, 5.474, 22.502], [0.704, 4.213, 20.941], [9.925, 5.051, 18.292], [5.952, 6.728, 24.088], [5.946, 5.477, 22.501], [4.181, 8.518, 18.961], [8.129, 2.752, 17.918], [0.688, 8.122, 18.205], [4.203, 0.186, 24.459], [5.351, 6.056, 15.996], [5.953, 8.202, 22.7], [2.174, 4.41, 18.697], [9.44, 5.478, 22.502], [8.972, 9.846, 16.833], [9.425, 0.774, 20.474], [9.452, 2.953, 22.699], [2.452, 1.479, 24.086], [6.807, 7.153, 17.068], [4.202, 5.435, 24.458], [6.037, 7.531, 19.017], [5.562, 1.654, 18.738], [0.529, 6.717, 20.369], [1.482, 6.115, 16.472], [8.516, 2.759, 15.09], [6.7, 1.917, 17.393], [4.927, 4.424, 16.416], [0.981, 7.795, 16.531], [4.906, 8.373, 17.078], [2.759, 9.983, 18.6], [7.711, 9.7, 20.788], [9.343, 1.34, 14.615], [6.545, 8.286, 15.074], [2.964, 8.871, 13.086], [2.475, 0.914, 13.988], [4.404, 10.043, 14.763], [4.863, 4.393, 18.192], [7.291, 5.402, 17.909], [8.111, 6.158, 13.788], [0.98, 4.736, 17.446], [6.132, 5.579, 19.974], [10.18, 8.557, 15.705], [0.208, 3.635, 16.371], [2.234, 0.563, 16.197], [8.421, 7.83, 13.374], [2.927, 2.055, 17.511], [9.508, 10.276, 18.737]]}, "structure_after_r2SCAN": {"cell_angstrom": [10.5, 10.5, 30.0], "elements": "Si O O O O O O Si O Si O O Si O Si Si O O O O O O O Si O Si Si Si O Si O O Si O Si O O O Si Si O O O O O O Si Si O O O O O O Si Si O O O O O Si Si O O O O Si O Si O Si O Hf Hf O Hf Hf Hf O O Hf Hf O O Hf Hf O Hf O O O O O O O Hf O Hf Hf O O O Hf O O O O O O Hf O O Hf O O O Hf O O O Hf O O O Hf O Hf O O O O O O O Hf Hf O Hf Hf O O O O O O Ge Ge Ge O O O Ge O O O O O O Ge Ge Th O O Th O O O", "tags": "000101010101000101100110101010011100000101101001111000110010110010111110122221212221221211212122211112212211221111111222222112211121212112212111111111111111111111111111", "positions_angstrom": [[4.192, 7.309, 6.607], [10.113, 2.678, 7.283], [5.676, 0.878, 5.485], [5.336, 3.857, 11.042], [7.445, 2.252, 6.99], [6.553, 5.5, 12.865], [2.158, 2.069, 6.761], [5.556, 9.946, 11.283], [2.629, 6.923, 6.379], [-0.038, 0.525, 11.83], [1.363, 6.406, 8.707], [3.796, 4.253, 12.967], [7.486, 5.762, 8.941], [6.693, 7.176, 8.828], [5.198, 10.013, 6.304], [8.069, 0.358, 10.047], [8.448, 8.192, 6.74], [7.566, 5.202, 10.442], [0.501, 5.474, 11.101], [10.499, 6.681, 6.34], [5.989, 3.708, 5.617], [2.982, 2.604, 11.146], [2.065, 7.572, 10.883], [3.377, 1.341, 7.557], [0.687, 7.192, 13.066], [1.363, 6.176, 7.08], [7.285, 8.919, 13.79], [5.959, 2.256, 6.367], [6.361, 9.327, 12.55], [1.162, 3.162, 7.443], [6.44, 9.789, 7.325], [1.319, 4.669, 13.551], [1.733, 6.103, 10.248], [8.96, 0.18, 11.362], [8.837, 1.728, 7.588], [5.156, 6.067, 6.247], [8.263, 9.516, 9.143], [6.666, 4.734, 7.987], [5.213, 7.354, 9.445], [2.832, 4.897, 14.09], [4.788, 8.552, 5.701], [4.308, 0.226, 11.996], [5.203, 6.329, 10.684], [4.737, 2.256, 7.467], [6.523, 0.504, 10.51], [1.644, 3.34, 8.999], [6.424, 5.077, 6.393], [3.472, 10.362, 13.337], [8.202, 7.982, 17.536], [0.722, 9.621, 12.01], [10.225, 1.383, 13.186], [8.926, 6.031, 8.258], [8.643, 1.626, 9.195], [3.774, 10.405, 6.973], [3.749, 3.982, 11.392], [0.328, 5.631, 12.715], [4.245, 7.67, 8.204], [7.83, 5.786, 5.892], [5.11, 8.797, 10.256], [1.404, 4.589, 6.756], [3.185, 6.45, 14.15], [1.572, 8.278, 12.253], [8.938, 6.659, 6.747], [8.978, 0.225, 6.975], [8.132, 10.2, 14.421], [2.813, 1.052, 9.054], [2.995, 5.118, 10.492], [2.003, 2.085, 10.003], [0.731, 1.394, 10.705], [6.199, 5.196, 11.322], [9.337, 5.194, 13.098], [8.029, 9.513, 7.533], [8.116, 6.652, 19.958], [9.111, 1.234, 23.881], [3.863, 9.068, 22.78], [0.364, 7.628, 24.304], [5.612, 1.232, 23.882], [8.43, 3.999, 16.504], [9.111, 6.484, 23.88], [4.106, 9.283, 20.516], [2.113, 7.951, 22.488], [7.361, 9.07, 22.783], [2.112, 6.48, 23.877], [3.498, 1.34, 20.312], [0.359, 5.188, 24.247], [0.362, 3.817, 22.778], [9.189, 4.992, 20.134], [7.357, 5.19, 24.254], [3.478, 2.735, 18.897], [0.451, 1.339, 19.979], [7.363, 2.382, 24.307], [3.146, 4.066, 15.475], [5.612, 2.703, 22.492], [6.922, 0.171, 16.791], [7.363, 7.632, 24.308], [3.861, 7.629, 24.306], [7.36, 3.82, 22.781], [0.171, 9.29, 20.644], [9.498, 8.011, 19.352], [5.866, 0.318, 20.303], [7.397, 1.498, 20.382], [2.112, 2.7, 22.486], [3.86, 2.379, 24.306], [1.93, 0.09, 20.163], [7.357, -0.059, 24.256], [9.1, -0.019, 22.296], [2.232, 8.503, 15.86], [7.904, 5.761, 15.42], [0.364, 2.379, 24.305], [2.107, -0.024, 22.295], [1.882, 5.352, 20.248], [7.428, 4.118, 20.648], [3.702, 4.114, 20.558], [4.121, 7.954, 15.019], [5.741, 2.878, 16.006], [3.166, 6.668, 19.487], [10.072, 0.688, 15.924], [0.362, 9.067, 22.779], [9.111, 7.955, 22.492], [5.607, -0.02, 22.296], [0.359, -0.062, 24.249], [3.862, 3.818, 22.779], [2.108, 5.226, 22.294], [0.37, 3.986, 20.726], [9.663, 4.892, 18.09], [5.612, 6.481, 23.88], [5.606, 5.229, 22.294], [3.851, 8.297, 18.758], [7.87, 2.585, 17.774], [0.458, 7.865, 18.035], [3.862, -0.062, 24.251], [5.154, 5.896, 15.816], [5.613, 7.954, 22.492], [1.884, 4.234, 18.481], [9.1, 5.23, 22.295], [8.694, 9.714, 16.656], [9.133, 0.549, 20.287], [9.112, 2.705, 22.492], [2.112, 1.231, 23.879], [6.552, 7.006, 16.923], [3.862, 5.187, 24.25], [5.733, 7.387, 18.857], [5.275, 1.491, 18.561], [0.211, 6.493, 20.199], [1.169, 5.936, 16.207], [8.214, 2.654, 14.92], [6.434, 1.766, 17.24], [4.702, 4.286, 16.281], [0.75, 7.629, 16.344], [4.651, 8.204, 16.894], [2.457, 9.794, 18.385], [7.376, 9.463, 20.574], [9.131, 1.275, 14.521], [6.387, 8.181, 14.954], [2.901, 8.807, 13.055], [2.328, 0.84, 13.876], [4.267, 9.992, 14.71], [4.592, 4.208, 18.043], [7.001, 5.24, 17.762], [7.984, 6.081, 13.706], [0.711, 4.565, 17.214], [5.814, 5.417, 19.812], [10.008, 8.519, 15.551], [-0.093, 3.474, 16.159], [1.933, 0.364, 16.055], [8.282, 7.747, 13.269], [2.624, 1.886, 17.345], [9.245, 10.074, 18.55]]}, "run_times": ["melt and quench of 2 cells with the learned potential PET-MAD, 64 runs (168 atoms): 2,076 to 5,942 s each on 4 vCPUs (AMD EPYC, Intel Xeon).", "r²SCAN relaxation, 127 runs (168 atoms): 163 to 1,431 s each on 16 vCPUs (AMD EPYC, Intel Xeon).", "HSE06 single point, 4 runs (168 atoms): 518 to 877 s each on 16 vCPUs (AMD EPYC, Intel Xeon)."]}